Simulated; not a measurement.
{"material": "amorphous Al₀.₉Si₀.₁O₁.₅₅ on monolayer MoS₂", "family": "amorphous insulators on monolayer channels", "design": {"channel": "MoS2", "host": "Al", "guest": "Si", "share": 0.1, "nitrogen": 0}, "what": "one periodic stack of amorphous Al₀.₉Si₀.₁O₁.₅₅ and monolayer MoS₂, with two interfaces", "formula": "Al48Mo12H8O86S24Si5", "method": "A stack is periodic, with one perfect trigonal prismatic sheet of 12 formula units between the two faces of a film of the insulator. The film was melted and quenched alone by the learned potential PET-MAD, with every mass set to 25 u, and four hydrogens on each face, which extra anions balance (two H₂O in an oxide). Restraints kept it within 21 Å, the anions apart, and each hydrogen on an anion near its face. That potential, with D3's dispersion, laid the sheet on the film and set the stack's height. Then r²SCAN+rVV10 relaxed its atoms for up to about eight steps at Γ, and r²SCAN at one other k-point lined up the sheet and the film's middle by the potentials at their atoms. The insulator's edges are medians over 6 cells of the glass alone, which PET-MAD quenched and r²SCAN relaxed. They are from PBE0 with 1/ε∞ of exact exchange, in one snapshot of PET-MAD's zero-point and 300 K vibrations. The sheet is cut from the 2H crystal, as r²SCAN+rVV10 relaxes that. Its edges are the free sheet's in HSE06, each moved as spin–orbit coupling moves r²SCAN's. The code is our DFT code, but for the crystal, the spin–orbit shifts and the glass's ε∞, which are VASP's.", "check_against_measurements": {"summary": "This method failed its check, against 20 barriers for holes by photoemission on MoS₂ and WS₂ of one or more layers. A change of insulator was 1.31 eV off (root mean square), where 0.5 was allowed and predicting no change gives 1.28. The values were 1.0 eV off, and the worst, one each of TiO₂ and ZnO, 2.5 eV. Three changes of channel on silica were 0.95 eV off, against 0.57. Six conduction edges by internal photoemission were from 0.4 eV too low to 1.4 eV too high. These figures are from before hydrogen was tethered to the anions in the melt. The channel's gap, which the barrier for electrons subtracts, is unchecked, as are the density, the permittivity and the bonds.", "properties": {}}, "caveats": ["The barriers rest on the dipoles of the film's faces, which the potential and the assumed amount of hydrogen set, and the standard errors leave that out. The potential feels no long-range field, and nothing keeps a film unpolarised. So a stack's barriers are for the film's middle, between faces whose own can differ by 2 eV. An insulator that is grown on a sheet may meet it quite differently, and its screening of the sheet's gap isn't included.", "A stack has a gap if r²SCAN gives it over 0.3 eV at its one k-point. The others are averaged in, and the mean is unsound if they are the majority.", "By our own rule, a cell is partly crystallised if its cations' strongest Bragg peak is over half a perfect crystal's. Glassy ones have 0.15 to 0.4 of it, and some lie between.", "The hybrid's gaps of these glasses can miss those of real films by about 2 eV either way. Silica's is 9.9 eV against a measured 8.9 (Afanas'ev and Stesmans, 2000).", "The quick quench leaves defects in some films, such as molecules of water, or silicon with under four anions."], "against_photoemission": "This very pair wasn't compared. In the check's Al₂O₃ on monolayer MoS₂, the insulator's conduction edge over the channel's valence edge is 0.31 eV above one group's measured value, and the barrier for holes is 0.61 eV below one group's measured value. In the check's Al₂O₃ on multilayer MoS₂, the barrier for holes is within 0.1 eV of the median of 2 series of measurements (whose values span 0.0 eV). This design may miss by another amount.", "this_stack": {"electron_barrier_ev": 3.391, "hole_barrier_ev": 2.023, "r2scan_gap_at_one_k_point_ev": 1.571}, "mean_of_all_stacks": {"electron_barrier_ev": 2.231, "hole_barrier_ev": 3.182, "percent_with_a_gap": 93.75}, "partly_crystallised": false, "strongest_bragg_peak_of_the_cations": 0.139, "closest_pair_across_without_hydrogen": {"atoms": "S–O", "angstrom": 3.1}, "hydrogens_on_no_anion": 0, "oxygens_with_two_or_more_hydrogens": 0, "silicons_with_under_four_anions": 0, "quench_ps": 14.1, "structure_from_learned_potential": {"lattice_angstrom": [[11.0, 0.0, 0.0], [-5.5, 9.526, 0.0], [0.0, 0.0, 27.197]], "sites_fractional": [["Mo", 0.1642, 0.6655, 0.057], ["S", 0.8324, 0.334, 0.0014], ["S", 0.8325, 0.333, 0.1153], ["Mo", 0.3324, 0.9994, 0.0573], ["S", 0.9975, 0.6655, 0.0004], ["S", 0.9995, 0.6667, 0.1148], ["Mo", 0.1655, 0.1658, 0.0574], ["S", 0.8316, 0.8315, 0.0007], ["S", 0.8332, 0.8325, 0.1151], ["Mo", 0.3324, 0.4996, 0.0577], ["S", 0.9984, 0.1656, 0.0005], ["S", 0.9995, 0.1661, 0.1148], ["Mo", 0.4985, 0.8317, 0.0577], ["S", 0.1653, 0.4989, 0.0004], ["S", 0.1649, 0.5005, 0.1144], ["Mo", 0.5005, 0.3332, 0.0579], ["S", 0.1653, 0.999, 0.0002], ["S", 0.1656, 0.9994, 0.1142], ["Mo", 0.6662, 0.6654, 0.0582], ["S", 0.3336, 0.3332, 0.0006], ["S", 0.333, 0.3324, 0.1142], ["Mo", 0.8331, 0.9983, 0.0578], ["S", 0.4999, 0.6658, 0.0008], ["S", 0.4986, 0.6658, 0.1152], ["Mo", 0.6657, 0.1661, 0.0579], ["S", 0.3325, 0.8325, 0.0002], ["S", 0.3297, 0.8313, 0.1141], ["Mo", 0.832, 0.5001, 0.0582], ["S", 0.5001, 0.1667, 0.0006], ["S", 0.4987, 0.1656, 0.1149], ["Mo", 0.9981, 0.8317, 0.0575], ["S", 0.6659, 0.4996, 0.0009], ["S", 0.6659, 0.4994, 0.1155], ["Mo", 0.9988, 0.3325, 0.0578], ["S", 0.6658, 0.9987, 0.0009], ["S", 0.6672, 0.9995, 0.1143], ["Al", 0.1825, 0.6366, 0.5398], ["Al", 0.9709, 0.783, 0.6875], ["O", 0.6981, 0.6812, 0.3326], ["O", 0.7181, 0.8548, 0.4149], ["Al", 0.06, 0.5435, 0.2728], ["Al", 0.1709, 0.2041, 0.6426], ["Al", 0.7692, 0.9431, 0.6572], ["O", 0.7408, 0.1594, 0.2616], ["Al", 0.7071, 0.7083, 0.5789], ["O", 0.2744, 0.8619, 0.795], ["Al", 0.703, 0.6742, 0.6979], ["Al", 0.4394, 0.9999, 0.7736], ["O", 0.3842, 0.9065, 0.2885], ["O", 0.6257, 0.618, 0.6403], ["O", 0.554, 0.3842, 0.4847], ["O", 0.1458, 0.3405, 0.4569], ["O", 0.1646, 0.7919, 0.5528], ["O", 0.4955, 0.931, 0.2106], ["Al", 0.5345, 0.4297, 0.6164], ["O", 0.1104, 0.6459, 0.7318], ["O", 0.8419, 0.1674, 0.7952], ["O", 0.3073, 0.7827, 0.6311], ["Al", 0.2653, 0.4272, 0.5102], ["Al", 0.8089, 0.1853, 0.5004], ["O", 0.0675, 0.3341, 0.7258], ["Si", 0.5953, 0.4078, 0.4254], ["O", 0.9759, 0.0403, 0.5023], ["O", 0.2667, 0.2647, 0.5157], ["Al", 0.9046, 0.2209, 0.2941], ["O", 0.2249, 0.6281, 0.235], ["O", 0.8471, 0.3537, 0.7216], ["O", 0.1912, 0.4762, 0.5574], ["O", 0.6493, 0.5772, 0.4288], ["Al", 0.3603, 0.1382, 0.4108], ["O", 0.3943, 0.9774, 0.7061], ["Al", 0.9593, 0.0879, 0.5712], ["O", 0.9106, 0.8174, 0.4398], ["Al", 0.3951, 0.7757, 0.2514], ["O", 0.8676, 0.3935, 0.8222], ["O", 0.124, 0.6917, 0.3119], ["Al", 0.7253, 0.3164, 0.2906], ["Al", 0.0543, 0.9254, 0.4037], ["Al", 0.5806, 0.5674, 0.4966], ["Al", 0.8164, 0.5254, 0.8191], ["O", 0.8226, 0.2825, 0.6221], ["O", 0.4187, 0.5673, 0.4837], ["O", 0.5239, 0.7396, 0.2652], ["O", 0.3328, 0.6281, 0.719], ["O", 0.3765, 0.7805, 0.5343], ["O", 0.5205, 0.0289, 0.6067], ["O", 0.051, 0.5431, 0.3936], ["Al", 0.7687, 0.7303, 0.3925], ["O", 0.2326, 0.4005, 0.2158], ["O", 0.7006, 0.7504, 0.5125], ["O", 0.0644, 0.3864, 0.2834], ["O", 0.578, 0.1358, 0.8167], ["Al", 0.5466, 0.0534, 0.2605], ["O", 0.3496, 0.088, 0.3482], ["Al", 0.1904, 0.3178, 0.2735], ["O", 0.8502, 0.8489, 0.6819], ["O", 0.1154, 0.95, 0.2859], ["O", 0.7483, 0.1639, 0.8996], ["O", 0.5761, 0.3772, 0.6868], ["O", 0.8437, 0.9049, 0.2683], ["O", 0.3288, 0.3102, 0.2975], ["Al", 0.521, 0.214, 0.5118], ["Al", 0.2657, 0.0363, 0.7196], ["O", 0.7118, 0.3699, 0.4126], ["Al", 0.0015, 0.6897, 0.5832], ["Al", 0.4594, 0.917, 0.6575], ["O", 0.115, 0.0846, 0.5894], ["Al", 0.1628, 0.6511, 0.6696], ["O", 0.8164, 0.0927, 0.6948], ["O", 0.3429, 0.3082, 0.6149], ["O", 0.3621, 0.3958, 0.7502], ["O", 0.7303, 0.0086, 0.4793], ["O", 0.1926, 0.1145, 0.6884], ["Al", 0.1278, 0.1727, 0.4726], ["O", 0.026, 0.2276, 0.63], ["O", 0.1813, 0.0873, 0.4292], ["Al", 0.7571, 0.2169, 0.8406], ["O", 0.9611, 0.9507, 0.3569], ["Al", 0.2415, 0.9213, 0.3183], ["Al", 0.8203, 0.8921, 0.4766], ["Al", 0.0097, 0.3873, 0.5879], ["Al", 0.6822, 0.7523, 0.2768], ["O", 0.9396, 0.2306, 0.5445], ["O", 0.8324, 0.2886, 0.3381], ["O", 0.8639, 0.7138, 0.579], ["O", 0.7394, 0.5321, 0.873], ["Al", 0.3476, 0.9057, 0.569], ["Al", 0.7435, 0.4343, 0.7161], ["Al", 0.3857, 0.7109, 0.4775], ["O", 0.7994, 0.9397, 0.5943], ["O", 0.474, 0.8323, 0.433], ["Si", 0.0477, 0.6685, 0.3659], ["O", 0.1018, 0.8747, 0.7348], ["O", 0.07, 0.4767, 0.6474], ["Al", 0.9642, 0.3601, 0.773], ["O", 0.397, 0.1522, 0.7624], ["Al", 0.2452, 0.4562, 0.7454], ["Al", 0.6576, 0.2097, 0.5939], ["O", 0.6725, 0.1994, 0.5272], ["Al", 0.4533, 0.2716, 0.32], ["O", 0.8747, 0.4888, 0.271], ["O", 0.1438, 0.4555, 0.8013], ["O", 0.6433, 0.4049, 0.32], ["O", 0.6644, 0.4244, 0.7759], ["O", 0.0526, 0.7262, 0.6462], ["O", 0.5365, 0.2008, 0.273], ["O", 0.0257, 0.1508, 0.2899], ["Al", 0.481, 0.3393, 0.7465], ["O", 0.9982, 0.5336, 0.5593], ["O", 0.4547, 0.3197, 0.3911], ["O", 0.8275, 0.6182, 0.7082], ["O", 0.8913, 0.299, 0.4483], ["O", 0.9817, 0.6778, 0.8061], ["O", 0.5815, 0.8611, 0.6731], ["Al", 0.738, 0.0493, 0.7517], ["Al", 0.2874, 0.176, 0.567], ["O", 0.6227, 0.7059, 0.7456], ["O", 0.1463, 0.8391, 0.3811], ["Al", 0.7726, 0.5757, 0.3064], ["O", 0.3646, 0.0786, 0.5475], ["Al", 0.7691, 0.2557, 0.3987], ["Al", 0.941, 0.2976, 0.6752], ["O", 0.5609, 0.9275, 0.764], ["O", 0.8919, 0.6479, 0.3586], ["O", 0.559, 0.5359, 0.5602], ["O", 0.723, 0.6257, 0.2482], ["Si", 0.637, 0.9423, 0.4275], ["O", 0.1942, 0.5999, 0.475], ["O", 0.4592, 0.1253, 0.4555], ["Si", 0.9892, 0.9813, 0.2984], ["Al", 0.0676, 0.4475, 0.4425], ["O", 0.6692, 0.0735, 0.3938], ["Al", 0.5056, 0.7566, 0.729], ["Si", 0.119, 0.758, 0.7716], ["O", 0.5764, 0.3108, 0.5846], ["H", 0.5606, 0.9377, 0.1851], ["H", 0.2348, 0.5464, 0.2215], ["H", 0.3082, 0.4017, 0.1976], ["H", 0.7583, 0.6267, 0.2158], ["H", 0.8239, 0.2178, 0.9218], ["H", 0.1718, 0.5227, 0.8273], ["H", 0.7967, 0.5925, 0.8989], ["H", 0.5514, 0.2077, 0.8162]]}, "structure_after_r2scan": {"lattice_angstrom": [[11.0, 0.0, 0.0], [-5.5, 9.526, 0.0], [0.0, 0.0, 27.197]], "sites_fractional": [["Mo", 0.1625, 0.6584, 0.0561], ["S", 0.8298, 0.3265, 0.9997], ["S", 0.8299, 0.3255, 0.1144], ["Mo", 0.3301, 0.9922, 0.0564], ["S", 0.9955, 0.6585, 0.999], ["S", 0.9972, 0.659, 0.1142], ["Mo", 0.1634, 0.1587, 0.0567], ["S", 0.8297, 0.8248, 0.9994], ["S", 0.8303, 0.8253, 0.1143], ["Mo", 0.3297, 0.4919, 0.0567], ["S", 0.9965, 0.1586, 0.9992], ["S", 0.9971, 0.1589, 0.1143], ["Mo", 0.4959, 0.8246, 0.0567], ["S", 0.1629, 0.4913, 0.999], ["S", 0.1626, 0.4926, 0.1136], ["Mo", 0.4971, 0.3253, 0.0567], ["S", 0.1632, 0.9921, 0.9992], ["S", 0.1638, 0.9922, 0.1141], ["Mo", 0.663, 0.6586, 0.057], ["S", 0.3303, 0.3254, 0.9993], ["S", 0.3306, 0.3252, 0.1138], ["Mo", 0.8306, 0.9918, 0.0567], ["S", 0.4966, 0.6584, 0.9994], ["S", 0.4958, 0.6584, 0.1145], ["Mo", 0.6633, 0.1589, 0.0567], ["S", 0.3301, 0.8254, 0.9989], ["S", 0.3278, 0.824, 0.1134], ["Mo", 0.83, 0.4926, 0.057], ["S", 0.4974, 0.159, 0.999], ["S", 0.4965, 0.1584, 0.1141], ["Mo", 0.9968, 0.8254, 0.0568], ["S", 0.6635, 0.4925, 0.9995], ["S", 0.6632, 0.492, 0.1145], ["Mo", 0.9963, 0.3252, 0.0568], ["S", 0.663, 0.9914, 0.9995], ["S", 0.6644, 0.992, 0.1134], ["Al", 0.191, 0.6443, 0.5441], ["Al", 0.9718, 0.7819, 0.6896], ["O", 0.7011, 0.6909, 0.3322], ["O", 0.7197, 0.8624, 0.414], ["Al", 0.0617, 0.5523, 0.2729], ["Al", 0.1692, 0.1976, 0.6429], ["Al", 0.7662, 0.9371, 0.6575], ["O", 0.7423, 0.167, 0.2615], ["Al", 0.709, 0.7122, 0.5787], ["O", 0.2731, 0.8529, 0.7968], ["Al", 0.7048, 0.6706, 0.6985], ["Al", 0.4368, 0.9892, 0.7738], ["O", 0.3865, 0.9156, 0.2885], ["O", 0.6293, 0.6168, 0.6407], ["O", 0.5586, 0.3929, 0.4846], ["O", 0.1443, 0.3469, 0.4572], ["O", 0.17, 0.8007, 0.5543], ["O", 0.4968, 0.9411, 0.2102], ["Al", 0.5342, 0.432, 0.6164], ["O", 0.1112, 0.6409, 0.7321], ["O", 0.8373, 0.1558, 0.7958], ["O", 0.2999, 0.7592, 0.632], ["Al", 0.265, 0.4349, 0.5102], ["Al", 0.8095, 0.1892, 0.5013], ["O", 0.0648, 0.3244, 0.7268], ["Si", 0.5981, 0.4152, 0.4253], ["O", 0.9756, 0.046, 0.5017], ["O", 0.2685, 0.2737, 0.5154], ["Al", 0.907, 0.2294, 0.2935], ["O", 0.2275, 0.638, 0.2349], ["O", 0.8456, 0.3468, 0.7228], ["O", 0.1935, 0.4799, 0.5592], ["O", 0.6496, 0.5838, 0.4283], ["Al", 0.3629, 0.1468, 0.411], ["O", 0.3874, 0.9622, 0.706], ["Al", 0.9591, 0.0903, 0.5726], ["O", 0.911, 0.8247, 0.4384], ["Al", 0.3975, 0.7856, 0.2514], ["O", 0.8629, 0.3821, 0.8234], ["O", 0.1266, 0.6986, 0.3124], ["Al", 0.7268, 0.3248, 0.2911], ["Al", 0.0566, 0.9352, 0.4037], ["Al", 0.5805, 0.5736, 0.4968], ["Al", 0.8151, 0.5159, 0.8199], ["O", 0.8171, 0.2767, 0.6226], ["O", 0.419, 0.5733, 0.4833], ["O", 0.5289, 0.7516, 0.2636], ["O", 0.3356, 0.6167, 0.7247], ["O", 0.3823, 0.7912, 0.5335], ["O", 0.5082, 0.0235, 0.6068], ["O", 0.0531, 0.5532, 0.3955], ["Al", 0.768, 0.7356, 0.3926], ["O", 0.241, 0.4124, 0.216], ["O", 0.7011, 0.7554, 0.5119], ["O", 0.0667, 0.3953, 0.2828], ["O", 0.5706, 0.1215, 0.8197], ["Al", 0.549, 0.0622, 0.2607], ["O", 0.3509, 0.097, 0.3482], ["Al", 0.1929, 0.3274, 0.2735], ["O", 0.8512, 0.8456, 0.6816], ["O", 0.1203, 0.9594, 0.2838], ["O", 0.7523, 0.1584, 0.9008], ["O", 0.5771, 0.374, 0.6871], ["O", 0.8485, 0.9135, 0.268], ["O", 0.3316, 0.3202, 0.2974], ["Al", 0.5267, 0.2243, 0.5117], ["Al", 0.2646, 0.0264, 0.7195], ["O", 0.7161, 0.38, 0.4115], ["Al", 0.0048, 0.6973, 0.5833], ["Al", 0.4485, 0.9009, 0.6561], ["O", 0.117, 0.0869, 0.5872], ["Al", 0.1527, 0.6424, 0.6694], ["O", 0.8126, 0.0857, 0.6953], ["O", 0.342, 0.3092, 0.6159], ["O", 0.3579, 0.3807, 0.752], ["O", 0.7299, 0.0133, 0.4791], ["O", 0.1907, 0.0981, 0.6852], ["Al", 0.1284, 0.1799, 0.4731], ["O", 0.0212, 0.2172, 0.6312], ["O", 0.1847, 0.0956, 0.43], ["Al", 0.7521, 0.2053, 0.841], ["O", 0.9714, 0.9678, 0.3562], ["Al", 0.244, 0.931, 0.3182], ["Al", 0.8208, 0.8977, 0.4763], ["Al", 0.007, 0.3899, 0.5884], ["Al", 0.6861, 0.762, 0.2763], ["O", 0.9408, 0.2344, 0.5453], ["O", 0.8356, 0.2963, 0.3382], ["O", 0.8647, 0.7156, 0.5762], ["O", 0.7402, 0.5282, 0.8738], ["Al", 0.3531, 0.9207, 0.564], ["Al", 0.7439, 0.4298, 0.7168], ["Al", 0.3864, 0.717, 0.4772], ["O", 0.7978, 0.9368, 0.5943], ["O", 0.4745, 0.8375, 0.4323], ["Si", 0.0498, 0.677, 0.3663], ["O", 0.1001, 0.8687, 0.7375], ["O", 0.0623, 0.4675, 0.6486], ["Al", 0.9605, 0.3485, 0.7741], ["O", 0.3976, 0.1426, 0.7619], ["Al", 0.2428, 0.4444, 0.7481], ["Al", 0.6518, 0.207, 0.595], ["O", 0.6714, 0.1996, 0.5283], ["Al", 0.455, 0.2807, 0.3204], ["O", 0.8767, 0.497, 0.271], ["O", 0.1378, 0.4402, 0.8036], ["O", 0.6449, 0.4143, 0.3199], ["O", 0.6636, 0.4176, 0.7764], ["O", 0.0507, 0.7259, 0.6468], ["O", 0.5384, 0.2086, 0.2738], ["O", 0.0293, 0.1605, 0.2881], ["Al", 0.4812, 0.3303, 0.7468], ["O", 0.0038, 0.5414, 0.5612], ["O", 0.457, 0.3279, 0.391], ["O", 0.8287, 0.6146, 0.7094], ["O", 0.89, 0.3058, 0.4497], ["O", 0.9808, 0.6673, 0.8073], ["O", 0.5775, 0.8537, 0.6729], ["Al", 0.7356, 0.0377, 0.752], ["Al", 0.2902, 0.1842, 0.5662], ["O", 0.6317, 0.711, 0.7464], ["O", 0.148, 0.8482, 0.3808], ["Al", 0.7749, 0.5846, 0.3064], ["O", 0.3658, 0.0872, 0.5442], ["Al", 0.7711, 0.2631, 0.3989], ["Al", 0.9378, 0.2899, 0.6759], ["O", 0.5589, 0.9198, 0.7646], ["O", 0.8942, 0.6568, 0.3582], ["O", 0.5581, 0.54, 0.5604], ["O", 0.726, 0.6342, 0.2479], ["Si", 0.6378, 0.9489, 0.4271], ["O", 0.1955, 0.6045, 0.4777], ["O", 0.4682, 0.1382, 0.4543], ["Si", 0.9952, 0.992, 0.2975], ["Al", 0.0666, 0.4553, 0.4445], ["O", 0.6714, 0.0807, 0.3933], ["Al", 0.5052, 0.7497, 0.7303], ["Si", 0.1183, 0.7502, 0.7729], ["O", 0.5739, 0.3114, 0.5839], ["H", 0.5649, 0.9469, 0.1862], ["H", 0.2388, 0.5572, 0.2216], ["H", 0.3254, 0.421, 0.2021], ["H", 0.7645, 0.6355, 0.2161], ["H", 0.8402, 0.2075, 0.9178], ["H", 0.1651, 0.5095, 0.8289], ["H", 0.7891, 0.6119, 0.8931], ["H", 0.5383, 0.1888, 0.8215]]}, "definitions": "The barrier for holes is the channel's valence edge less the insulator's, and that for electrons is the insulator's conduction edge less the channel's. By our own rule, the glass's valence edge passes over one filled level for every 20 anions, which in oxides usually puts it 0.2 to 0.7 eV under the highest, and with nitrogen can put it further. Its conduction edge passes over up to as many empty levels that are spread over fewer than ten atoms.", "run_times": ["r²SCAN and HSE06 on the channel in our DFT code, 2 runs (3 to 12 atoms): 8 to 30 s each on 16 vCPUs (AMD EPYC, Intel Xeon).", "melt, quench and vibrations of the glass with PET-MAD, 6 runs (125 atoms): 2,697 to 4,099 s each on 4 vCPUs (AMD EPYC).", "r²SCAN relaxation of the glass in our DFT code, 6 runs (125 atoms): 99 to 333 s each on 16 vCPUs (AMD EPYC, Intel Xeon).", "levels of the glass in our DFT code, once with HSE06 and twice with dielectric-dependent PBE0, 6 runs (125 atoms): 133 to 356 s each on 16 vCPUs (AMD EPYC, Intel Xeon).", "melt and quench of the film with PET-MAD, 16 runs (147 atoms): 881 to 2,013 s each on 4 vCPUs (Intel Xeon).", "relaxation of the sheet on the film with PET-MAD and D3, 16 runs (183 atoms): 422 to 798 s each on 4 vCPUs (AMD EPYC).", "r²SCAN+rVV10 relaxation of the stack in our DFT code, 16 runs (183 atoms): 65 to 716 s each on 16 vCPUs (AMD EPYC, Intel Xeon)."]}